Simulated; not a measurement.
{"formula": "Cs2PtBr4Cl2", "space_group": "I4/mmm", "property": "relaxed structure and formation energy", "method": {"name": "r²SCAN+rVV10", "program": "dft"}, "notes": ["A learned potential took the relaxation's first steps, and DFT finished it. No distortion of lower symmetry was looked for, except any that an order of spins or orbitals brings, so the crystal may be unstable against one.", "The values with spin–orbit coupling rest on a further run, with no atom moved. All the others leave it out.", "The hull is built from a list of measured and predicted phases of these elements, in the same method. Most of those were relaxed by a learned potential and then loosely by DFT, which in a few left the potential's cell as it was.", "In our tests the cohesive energies of 22 transition metals missed by 0.4 eV per atom on average, and a compound carries its elements' errors in proportion.", "The formation energy is relative to bcc Cs, fcc Pt, solid Br₂ and Cl₂ molecules.", "Our list of phases has no other structure of this formula, so none was compared.", "In our tests on compounds of Rh, Ir, Pd, Pt or Au with oxygen or a halogen, the gap in r²SCAN+rVV10 was typically 30 to 50% narrower than HSE06's, which may itself be too wide."], "structure": {"cell": {"a": 7.323, "c": 10.646}, "sites": [["Cs", "4d", 0, 0.5, 0.25], ["Pt", "2a", 0, 0, 0], ["Br", "8h", 0.2402, 0.2402, 0], ["Cl", "4e", 0, 0, 0.2201]], "relaxed_in": "r²SCAN+rVV10", "before_relaxation": {"source": "a calculated one from the Alexandria database", "space_group": "I4/mmm", "cell": {"a": 7.592, "c": 11.178}, "sites": [["Cs", "4d", 0, 0.5, 0.25], ["Pt", "2a", 0, 0, 0], ["Br", "8h", 0.2339, 0.2339, 0], ["Cl", "4e", 0, 0, 0.211]]}}, "values": {"formation_energy_eV_per_atom": -1.35, "energy_above_hull_meV_per_atom": 4, "cohesive_energy_eV_per_atom": 3.15, "band_gap_eV": 1.37, "gap_is_direct": false, "least_direct_gap_eV": 1.53, "density_g_per_cm3": 4.95, "volume_Å3_per_atom": 31.72, "magnetic_order": "none", "formation_energy_with_spin_orbit_eV_per_atom": -1.351, "band_gap_with_spin_orbit_eV": 1.37, "least_direct_gap_with_spin_orbit_eV": 1.49, "dimensions_of_bonding": 3, "is_polar": false, "nearest_neighbours_Å": {"Pt–Cl": 2.34, "Pt–Br": 2.49, "Cs–Cl": 3.68}, "neighbours": {"Cs": "4 Cl at 3.68 Å and 8 Br at 3.71 Å [CsCl₄Br₈ cuboctahedron]", "Pt": "2 Cl at 2.34 Å and 4 Br at 2.49 Å [PtCl₂Br₄ octahedron]", "Br": "1 Pt at 2.49 Å and 4 Cs at 3.71 Å", "Cl": "1 Pt at 2.34 Å and 4 Cs at 3.68 Å"}, "lowest_mixture_of_other_formulas": [{"formula": "Cs2PtBr6", "space_group": "Fm-3m", "share_of_atoms": 0.667, "formation_energy_eV_per_atom": -1.235, "structure_is_from": "the Materials Project"}, {"formula": "Cs2PtCl6", "space_group": "Fm-3m", "share_of_atoms": 0.333, "formation_energy_eV_per_atom": -1.592, "structure_is_from": "the Materials Project"}], "energy_above_that_mixture_meV_per_atom": 4}, "notes_on_the_results": {"notes": ["No moments survive from a start with parallel spins.", "The band gap is indirect, from Γ to the zone-boundary point k = (0.5, 0.5, 0). The least direct gap lies at the zone-boundary point k = (0, 0, 1). Here k is in the reciprocal axes of the conventional cell."], "on_the_method": {"known_error": "On compounds with a large volume per atom in our tests, it missed measured formation enthalpies by 0.06 eV per atom and volumes by 1.7% on average. Its competing phases and elements may have used any of our builds. Put on one zero, their energies agreed within 0.13 meV per atom in nine of ten, but about one magnetic run in fifty ended in another state."}}, "run_times": {"relaxation_and_ground_state": ["The learned potential PET-MAD, first guess at the structure, which DFT may not use (9 atoms): 18 s on 4 vCPUs (AMD EPYC).", "r²SCAN+rVV10 single point, 3 runs (9 atoms): from 8 s (5×5×5 k-mesh) to 10 s (3×3×3 k-mesh, spin-polarised) on 4 vCPUs (Intel Xeon), summing to 26 s.", "r²SCAN+rVV10 relaxation (9 atoms, 3×3×3 k-mesh, 5 steps): 10 s on 4 vCPUs (Intel Xeon).", "r²SCAN+rVV10 single point with band energies, 2 runs (9 atoms, 75 k-points): 19 s (bands at 29 k-points) and 23 s (bands at 42 k-points) on 4 vCPUs (Intel Xeon).", "r²SCAN+rVV10+SOC single point with band energies (9 atoms, 3×3×3 k-mesh, bands at 8 k-points): 5 s on 16 vCPUs (AMD EPYC).", "Together these used 7.7 vCPU-minutes."]}}